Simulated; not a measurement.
{"property": "core-level binding energies and their shifts (XPS)", "surface": "bare diamond(100), with symmetric dimers (2×1)", "species": "Hacac (acetylacetone (enol)), after a reaction on the surface. It is split into C5H7O2 (bonded to the surface's C) and H (bonded to the surface's C). Within the adsorbate 1 O–H bond opened and 1 C–O bond formed.", "structure_from": "r²SCAN+rVV10 in our DFT code relaxed it, after a search with a learned potential. That search was for the whole adsorbate and met this product on the way, so other products may lie lower, and the barrier to it wasn't calculated. In that functional it lies at -6.08 eV from the clean slab and the free adsorbate.", "series": ["Core levels of the products of the adsorption of Hacac on the bare (100) faces of group IV, changing the crystal"], "slab": "The slab was cut from the bulk crystal, with 8 atomic layers and a back of H-ended dimers. The lowest 3 layers and their H are held. Here its cell has 133 C, 24 H and 2 O in all, on 1.01 nm², which makes 0.99 of the added species per nm².", "definition": "A binding energy is the energy that takes one electron out of that atom's core shell, with the other electrons relaxed and the nuclei held, as in the main line of an X-ray photoelectron spectrum (XPS). It counts from the clean face's vacuum level, with the substrate's own lines held where they are on the clean face, as spectra are aligned in practice. A measured spectrum counts from the sample's Fermi level, and so lies several eV lower, so it's the distances between the lines here, the substrate's included, that compare with one. A shift is this line less the other, so that a positive one is a higher binding energy. Its initial-state part is the change in the depth of the shell's Kohn–Sham level without a hole, and its final-state part is the rest, which is negative where the hole is better screened. Satellites, multiplets and vibrations are left out.", "method": "Plane-wave PAW DFT in VASP 6.6.1, in r²SCAN, HSE06 and PBEsol, all on that one structure, with a cutoff of 450 eV, real-space projectors, Gaussian smearing of 0.05 eV, a shifted 2×2 mesh, and the Coulomb kernel cut off across the vacuum. The PAW files are C, H and O. Each energy is the difference of two self-consistent total energies, with and without the hole (ΔSCF). The hole is spherical and has no spin, and the rest of the core is frozen. The runs have no spin. The electron leaves the slab. Our own classical correction turns the thin slab, with a hole in every cell, into a thick solid with one hole. It treats the hole as a charge in a layered dielectric (after Komsa and Pasquarello, Phys. Rev. Lett. 110, 095505, 2013), whose permittivity is the slab's own answer to a field in r²SCAN. With a hole the bands' fillings are held, with few or no empty bands, so VASP's warnings of too few bands and of their order are expected. The energy is minimised until a step gains under 3 meV, or for at most 16 steps (twice, if those still gain over 30), in PBEsol from the ground state's orbitals, and then in each other functional from the last one's. That aims at the state which grows out of the ground state, though where the hole pulls an empty level down, electrons can drift into it. HSE06 took one point of that mesh, plus r²SCAN's change from there to the whole mesh. Charges are Bader's, from critic2, and count the hole's own. They're only a rough guide to a shift, since a hole makes its atom's basin swell, and the border between two atoms of one element moves easily. So a species' gain of Bader electrons overstates what the hole draws from the slab, most of all where its atom is bonded to the surface. A bond here is a distance within about 0.4 Å of the sum of two covalent radii.", "scale": "The calculation gives only differences, so each functional is made to match one measured line of each element, which no shift depends on: O 1s at 539.9 eV in H2O gas (as given by Ozaki et al., 2016); C 1s at 290.84 eV in CH4 gas (as given by Wang and Chong, 2025).", "known_errors": "Our lab check was on bare and ended faces of Si, Ge, diamond and SiC, small organic molecules on Si and Ge, and bare III–V faces. r²SCAN missed 31 measured shifts between two lines of one element in one sample by 0.12 eV on average, or 25% of their mean size (HSE06 by 0.12 eV and PBEsol by 0.14 eV), and by 0.6 at most, and had the right sign in 24 of the 25 of 0.2 eV or more. It missed 6 distances between lines of unlike elements by 0.17 eV on average, or 0.06% (HSE06 by 0.16 eV and PBEsol by 0.24 eV), and by 0.3 at most. In a change of those from one species or surface to another it missed by 0.23 eV, or 25% of the changes' mean size. That met our own marks. On the molecules by which we chose the PAW files, r²SCAN's shifts differed on average from those of all-electron PySCF, whose whole core relaxes, by 0.03 eV for O (2%; 8 molecules; 0.05 eV in the final-state part alone) and 0.05 eV for C (1%; 10 molecules; 0.03 eV in the final-state part alone). In tests on a few insulators and semiconductors, a line moved by 0.03 eV on average and 0.16 at most with the holes twice as far apart, at the same coverage (21 holes, in PBEsol); by 0.03 eV on average and 0.10 at most with a thicker slab (9 holes, in PBEsol); by 0.01 eV on average and 0.08 at most with a finer k-mesh (15 holes, in PBEsol); by 0.03 eV on average and 0.13 at most with a cutoff of 600 eV and exact projectors (9 holes, in r²SCAN). No shift of a surface species from a free molecule was checked against measurements, and such a one also has the error of the face's vacuum level. The lines are for this coverage, and include the field of the species in the other cells. In three PBEsol tests outside metals, a quarter of the coverage moved a line by 0.14 to 0.37 eV, or 14 to 27% of the species' change to the vacuum level. A line also depends on its structure: bonds 0.02 Å shorter moved one molecule's Hf 4f by 0.22 eV.", "substrate": {"about": "Its own lines are of a hole on one atom near the clean slab's middle, which is only 3 Å under its outermost atoms, moved by their initial-state shifts to the mean of that element's atoms there.", "binding_energy_eV": {"C 1s": {"r²SCAN": 290.95, "HSE06": 291.0, "PBEsol": 291.06}}, "standard_deviation_of_those_atoms'_levels_in_r²SCAN_eV": {"C": 0.3}, "electronic_permittivity_in_the_slab's_middle_in_r²SCAN": 6.1, "change_of_the_vacuum_level_from_the_clean_face's_in_r²SCAN_eV": -0.76}, "lines": [{"line": "O 1s", "atom": "O1", "which_is": "O in C5H7O2, bonded to C, and to C of the surface", "atoms_like_it_with_itself": 1, "bond_lengths_ang": {"C": [1.44], "surface C": [1.41]}, "height_over_the_clean_face's_outermost_heavy_atom_ang": 1.4, "binding_energy_eV": {"r²SCAN": 537.93, "HSE06": 537.92, "PBEsol": 538.01}, "shifts": [{"from": "free Hacac's O bonded to C", "eV": {"HSE06": 0.74, "PBEsol": 0.68}, "initial-state_part_in_r²SCAN_eV": 1.95, "final-state_part_in_r²SCAN_eV": -1.23}], "in_r²SCAN": {"bader_charge_without_and_with_the_hole_e": [-1.12, -0.65], "species'_gain_of_bader_electrons_with_the_hole": 0.32, "correction_for_the_hole's_images_already_included_eV": 2.81}}, {"line": "C 1s", "atom": "C2", "which_is": "C in C5H7O2, bonded to O and 2 C, and to C of the surface", "atoms_like_it_with_itself": 1, "bond_lengths_ang": {"O": [1.47], "C": [1.5, 1.57], "surface C": [1.58]}, "height_over_the_clean_face's_outermost_heavy_atom_ang": 1.6, "binding_energy_eV": {"r²SCAN": 291.91, "HSE06": 292.02, "PBEsol": 291.98}, "shifts": [{"from": "the substrate's own line", "eV": {"r²SCAN": 0.96, "HSE06": 1.02, "PBEsol": 0.92}, "initial-state_part_in_r²SCAN_eV": 0.57, "final-state_part_in_r²SCAN_eV": 0.39}, {"from": "free Hacac's C bonded to O and 2 C (the mean of 2 such atoms, at 292.87 eV in r²SCAN)", "eV": {"r²SCAN": -0.96, "HSE06": -1.03, "PBEsol": -0.87}, "final-state_part_in_r²SCAN_eV": -1.68}], "in_r²SCAN": {"bader_charge_without_and_with_the_hole_e": [0.46, -0.52], "species'_gain_of_bader_electrons_with_the_hole": 0.69, "correction_for_the_hole's_images_already_included_eV": 2.86}}, {"line": "C 1s", "atom": "C3", "which_is": "C in C5H7O2, bonded to H and 2 C, and to C of the surface", "atoms_like_it_with_itself": 1, "bond_lengths_ang": {"H": [1.09], "C": [1.54, 1.57], "surface C": [1.51]}, "height_over_the_clean_face's_outermost_heavy_atom_ang": 1.5, "binding_energy_eV": {"r²SCAN": 290.42, "HSE06": 290.49, "PBEsol": 290.5}, "shifts": [{"from": "the substrate's own line", "eV": {"r²SCAN": -0.53, "HSE06": -0.51, "PBEsol": -0.56}, "initial-state_part_in_r²SCAN_eV": -1.0, "final-state_part_in_r²SCAN_eV": 0.47}, {"from": "free Hacac's C bonded to H and 2 C", "eV": {"r²SCAN": 0.28, "HSE06": 0.33, "PBEsol": 0.26}, "initial-state_part_in_r²SCAN_eV": 1.76, "final-state_part_in_r²SCAN_eV": -1.48}], "in_r²SCAN": {"bader_charge_without_and_with_the_hole_e": [-0.03, -1.01], "species'_gain_of_bader_electrons_with_the_hole": 0.73, "correction_for_the_hole's_images_already_included_eV": 2.86}}, {"line": "O 1s", "atom": "O4", "which_is": "O in C5H7O2, bonded to 2 C", "atoms_like_it_with_itself": 1, "bond_lengths_ang": {"C": [1.44, 1.47]}, "height_over_the_clean_face's_outermost_heavy_atom_ang": 2.5, "binding_energy_eV": {"r²SCAN": 537.39, "HSE06": 537.42, "PBEsol": 537.53}, "shifts": [{"from": "free Hacac's O bonded to C", "eV": {"HSE06": 0.23, "PBEsol": 0.2}, "initial-state_part_in_r²SCAN_eV": 1.46, "final-state_part_in_r²SCAN_eV": -1.28}], "in_r²SCAN": {"bader_charge_without_and_with_the_hole_e": [-1.05, -0.63], "species'_gain_of_bader_electrons_with_the_hole": 0.38, "correction_for_the_hole's_images_already_included_eV": 2.97}}, {"line": "C 1s", "atom": "C5", "which_is": "C in C5H7O2, bonded to 2 O and 2 C", "atoms_like_it_with_itself": 1, "bond_lengths_ang": {"O": [1.44, 1.44], "C": [1.5, 1.54]}, "height_over_the_clean_face's_outermost_heavy_atom_ang": 2.3, "binding_energy_eV": {"r²SCAN": 293.16, "HSE06": 293.29, "PBEsol": 293.17}, "shifts": [{"from": "the substrate's own line", "eV": {"r²SCAN": 2.2, "HSE06": 2.29, "PBEsol": 2.11}, "initial-state_part_in_r²SCAN_eV": 1.48}, {"from": "free Hacac's C bonded to O and 2 C (the mean of 2 such atoms, at 292.87 eV in r²SCAN)", "eV": {"r²SCAN": 0.29, "HSE06": 0.24, "PBEsol": 0.32}, "initial-state_part_in_r²SCAN_eV": 1.62, "final-state_part_in_r²SCAN_eV": -1.33}], "in_r²SCAN": {"bader_charge_without_and_with_the_hole_e": [0.95, -0.1], "species'_gain_of_bader_electrons_with_the_hole": 0.37, "correction_for_the_hole's_images_already_included_eV": 2.99}}, {"line": "C 1s", "atom": "C6", "which_is": "C in C5H7O2, bonded to 3 H and C", "atoms_like_it_with_itself": 2, "bond_lengths_ang": {"H": [1.09, 1.09, 1.09], "C": [1.5]}, "height_over_the_clean_face's_outermost_heavy_atom_ang": 2.3, "binding_energy_eV": {"r²SCAN": 290.1, "HSE06": 290.11, "PBEsol": 290.09}, "shifts": [{"from": "the substrate's own line", "eV": {"r²SCAN": -0.85, "HSE06": -0.89, "PBEsol": -0.97}, "initial-state_part_in_r²SCAN_eV": -1.85, "final-state_part_in_r²SCAN_eV": 1.0}, {"from": "free Hacac's C bonded to 3 H and C (the mean of 2 such atoms, at 291.05 eV in r²SCAN, which lie from 290.88 to 291.21)", "eV": {"r²SCAN": -0.94, "HSE06": -0.98, "PBEsol": -0.95}, "initial-state_part_in_r²SCAN_eV": 0.59, "final-state_part_in_r²SCAN_eV": -1.53}], "in_r²SCAN": {"bader_charge_without_and_with_the_hole_e": [0.01, -1.14], "species'_gain_of_bader_electrons_with_the_hole": 0.31, "correction_for_the_hole's_images_already_included_eV": 2.99}}, {"line": "C 1s", "atom": "C7", "which_is": "surface C bonded to 3 C, and to C of the species", "atoms_like_it_with_itself": 2, "bond_lengths_ang": {"C": [1.52, 1.53, 1.62], "species C": [1.51]}, "height_over_the_clean_face's_outermost_heavy_atom_ang": 0.1, "binding_energy_eV": {"r²SCAN": 290.54, "HSE06": 290.64, "PBEsol": 290.66}, "shifts": [{"from": "the substrate's own line", "eV": {"r²SCAN": -0.41, "HSE06": -0.36, "PBEsol": -0.4}, "initial-state_part_in_r²SCAN_eV": -0.49, "final-state_part_in_r²SCAN_eV": 0.08}], "in_r²SCAN": {"bader_charge_without_and_with_the_hole_e": [0.0, -0.97], "range_of_the_like_atoms'_initial-state_shifts_from_this_one_eV": [0.0, 0.19], "correction_for_the_hole's_images_already_included_eV": 2.61}}, {"line": "C 1s", "atom": "C8", "which_is": "surface C bonded to H and 3 C", "atoms_like_it_with_itself": 1, "bond_lengths_ang": {"H": [1.08], "C": [1.52, 1.52, 1.62]}, "height_over_the_clean_face's_outermost_heavy_atom_ang": 0.1, "binding_energy_eV": {"r²SCAN": 290.18, "HSE06": 290.24, "PBEsol": 290.27}, "shifts": [{"from": "the substrate's own line", "eV": {"r²SCAN": -0.78, "HSE06": -0.76, "PBEsol": -0.8}, "initial-state_part_in_r²SCAN_eV": -0.97, "final-state_part_in_r²SCAN_eV": 0.19}], "in_r²SCAN": {"bader_charge_without_and_with_the_hole_e": [-0.02, -0.99], "correction_for_the_hole's_images_already_included_eV": 2.58}}, {"line": "C 1s", "atom": "C9", "which_is": "surface C bonded to 3 C, and to O of the species", "atoms_like_it_with_itself": 1, "bond_lengths_ang": {"C": [1.54, 1.54, 1.62], "species O": [1.41]}, "height_over_the_clean_face's_outermost_heavy_atom_ang": 0.1, "binding_energy_eV": {"r²SCAN": 291.8, "HSE06": 291.92, "PBEsol": 291.88}, "shifts": [{"from": "the substrate's own line", "eV": {"r²SCAN": 0.85, "HSE06": 0.92, "PBEsol": 0.82}, "initial-state_part_in_r²SCAN_eV": 0.78, "final-state_part_in_r²SCAN_eV": 0.07}], "in_r²SCAN": {"bader_charge_without_and_with_the_hole_e": [0.55, -0.43], "correction_for_the_hole's_images_already_included_eV": 2.61}}], "agreement_of_the_functionals": {"shifts_whose_sign_they_agree_on": 13, "shifts_whose_sign_they_disagree_on": 0, "their_mean_span": "0.09 eV, or 11% of the shifts' mean size"}, "clean_face's_top_atoms'_binding_energies_in_r²SCAN_eV": ["C bonded to 3 C, 0.0 Å deep: 289.79", "C bonded to 4 C, 0.7 Å deep: 290.90", "C bonded to 4 C, 1.7 Å deep: 290.50", "C bonded to 4 C, 1.5 Å deep: 291.21"], "structure": {"about": "In Å, with z along the outward normal. The atoms with lines are numbered, and the rest of the species and the slab's nearest atoms follow.", "cell_ang": [[10.062, 0.0, 0.0], [0.0, 10.062, 0.0], [0.0, 0.0, 22.0]], "atoms": ["O1 0.00 0.00 0.00", "C2 -1.92 2.34 0.17", "C3 -0.36 2.39 0.06", "O4 -1.80 1.17 1.06", "C5 -0.38 1.08 0.87", "C6 -2.68 3.42 0.88", "C7 0.00 2.02 -1.35", "C8 -2.46 0.33 -1.38", "C9 0.01 0.40 -1.35", "C 0.34 0.89 2.17", "H 1.42 0.90 2.00", "H 0.06 -0.07 2.61", "H 0.07 1.69 2.86", "H 0.15 3.24 0.51", "H -2.25 3.60 1.86", "H -2.67 4.35 0.32", "H -3.72 3.11 1.01", "H -2.46 -0.14 -0.40", "C -1.22 0.01 -2.19", "C -1.22 2.33 -2.20", "C -3.72 0.02 -2.17", "C 1.27 2.37 -2.12", "C 1.27 0.02 -2.14", "C -2.41 1.95 -1.28", "C -2.48 5.54 -1.48", "C -1.22 1.20 -3.19", "C 1.26 1.21 -3.17", "C -3.70 1.22 -3.16", "C -3.70 2.36 -2.08", "C 2.54 0.50 -1.47", "C -4.98 0.49 -1.47", "C 2.54 1.88 -1.45", "C -1.23 3.68 -2.97", "C -1.21 -1.34 -2.96", "C -3.74 -1.34 -2.95", "C 1.30 3.69 -2.94", "C 1.29 -1.34 -2.94", "C -3.73 5.06 -2.15", "C -2.47 1.21 -4.03", "C 0.03 1.20 -4.03", "C -4.98 1.87 -1.44"]}, "run_times": ["the ground state of a slab in VASP, in PBEsol and then r²SCAN, with its answer to a field (159 atoms): 587 s on 16 vCPUs (AMD EPYC).", "the ground state of a slab in VASP, in PBEsol and then r²SCAN and then HSE06 (159 atoms): 1,066 s on 16 vCPUs (AMD EPYC).", "a core hole of a slab in VASP, in PBEsol and then r²SCAN, 9 runs (159 atoms): 268 to 359 s each on 16 vCPUs (AMD EPYC, Intel Xeon).", "a core hole of a slab in VASP, in PBEsol and then r²SCAN and then HSE06, 9 runs (159 atoms): 517 to 884 s each on 16 vCPUs (AMD EPYC, Intel Xeon)."]}